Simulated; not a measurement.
{"formula": "K4UPu3O12", "space_group": "Immm", "property": "magnetic ground state among collinear orders", "method": {"name": "r²SCAN", "program": "dft", "known_error": "On compounds of Ce, Yb and the actinides in our tests, it told rightly whether a magnet has a net moment or is an antiferromagnet in 29 of 41, and gave moments to 30 of 43 that have no magnetic order."}, "notes": ["The moments are spins alone, and a site's is that within a sphere whose radius is about 0.4 of its atom's shortest bond.", "A label such as Pu2 counts that element's sites, in the structure's order.", "A partly filled 5f shell has several states in r²SCAN, and a calculation can end in one that is up to 0.1 eV per atom above the lowest, with another gap and another ranking of the magnetic orders. An order of the 5f electrons can distort a crystal far more here than it really does: in our tests it strained a cubic one by 3.5%.", "The moments on plutonium are the spins alone, without the orbital moment, which opposes the spin and is usually as large or larger. The real moments on plutonium, and their order, may be quite different, or they may vanish.", "r²SCAN puts the filled 5f levels of plutonium too high and the empty ones too low, so the real gap may be much wider than r²SCAN's, as it was by 1.5 to 2 eV in our tests of three dioxides."], "caution": "Some of these results are doubtful; see the notes after them.", "structure": {"cell": {"a": 8.581, "b": 8.588, "c": 8.589}, "sites": [["K", "8k", 0.25, 0.25, 0.25], ["U", "2a", 0, 0, 0], ["Pu", "2b", 0, 0.5, 0.5], ["Pu", "2c", 0.5, 0.5, 0], ["Pu", "2d", 0.5, 0, 0.5], ["O", "4e", 0.2421, 0, 0], ["O", "4f", 0.2506, 0.5, 0], ["O", "4g", 0, 0.248, 0], ["O", "4h", 0, 0.237, 0.5], ["O", "4i", 0, 0, 0.2365], ["O", "4j", 0.5, 0, 0.2295]], "relaxed_in": "r²SCAN", "starting_structure": "a calculated one from the Alexandria database"}, "values": {"magnetic_order": "ferromagnetic", "kind_of_order_is_decided_in_this_method": true, "net_moment_μB_per_formula_unit": 10.0, "magnetisation_T": 0.37, "site_moments_μB": {"U": 0.05, "Pu2": 2.88, "Pu3": 3.4, "Pu1": 2.75, "O6": -0.16, "O4": -0.14, "O2": -0.11, "O3": -0.04}, "list_of_orders_from_another_structure_or_filling": [{"order": "parallel spins", "energy_meV_per_magnetic_atom": 0}, {"order": "spins opposed in none of the Pu1–Pu2 pairs at 4.28 Å, all of the Pu2–Pu3 pairs at 4.29 Å and none of the Pu1–Pu3 pairs at 4.29 Å", "energy_meV_per_magnetic_atom": 13.3}, {"order": "spins opposed in all of the Pu1–Pu2 pairs at 4.28 Å, none of the Pu2–Pu3 pairs at 4.29 Å and none of the Pu1–Pu3 pairs at 4.29 Å", "energy_meV_per_magnetic_atom": 17.5}, {"order": "spins opposed in all of the Pu1–Pu2 pairs at 4.28 Å, all of the Pu2–Pu3 pairs at 4.29 Å and all of the Pu1–Pu3 pairs at 4.29 Å", "energy_meV_per_magnetic_atom": 36}]}, "ground_state": {"method": "r²SCAN", "program": "dft", "energy_above_hull_meV_per_atom": 39}, "notes_on_the_results": {"notes": ["By their coarse meshes of k-points, the list's energies can be several meV off.", "The runs in the list of orders had another structure, spin state or filling of the orbitals than the ground state, so their energies don't measure the coupling of its spins.", "The crystal's relaxation began in space group Im-3m with 20 atoms in the primitive cell, and didn't keep that symmetry.", "The pairs that O bridges at over 140° are Pu–O–Pu at 4.29 Å (180°).", "This is the lowest state found from 20 collinear starts. The list's distances and energies, per Pu, are from rougher runs with fewer k-points, on one structure close to the final one. With the two compared states relaxed and with the full k-points, the best other state lies 14.4 meV per Pu higher. The gap depends on the magnetic order: on the k-points of the final runs in r²SCAN, an order with opposed spins at +14.4 meV per Pu has a gap about 0.3 eV wider than the given order's. The list leaves out further states, from +17.5 up.", "The starting structure's symmetry leaves electrons in a partly filled degenerate level, so strains that split it were tried too, and led to this state.", "Parallel spins gain 113 meV per Pu on leaving the crystal's symmetry, under which the electrons share a degenerate level's orbitals equally. That comes from filling some of those orbitals rather than others, together with the distortion, and mostly from the filling if the atoms hardly move.", "Spin–orbit coupling, which the search of orders leaves out, splits an f shell's levels by itself, so the real crystal may gain nothing by distorting.", "Its bands and formation energy have no values with spin–orbit coupling, since the further runs for that didn't find the crystal's gap again, even without the coupling.", "The sizes of their spin moments in μB with the coupling, and in brackets without it, are: Pu 2.61 to 3.20 (2.75 to 3.40), O 0.01 to 0.15 (0.01 to 0.15), net 9.55 (10.00) per formula unit."]}}